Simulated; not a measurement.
{"formula": "Tb3Rh3Ga8", "space_group": "Immm", "property": "electric field gradients and quadrupole couplings", "method": {"name": "r²SCAN", "program": "our DFT code", "known_error": "In our tests on 74 crystals, 83 quadrupole couplings of various elements lay typically 10% from the measured ones, and within 25% four times in five, though small ones can be far off."}, "notes": ["The gradients are for atoms at rest. Vzz is the tensor's principal value of largest size. A coupling is the size of eQVzz/h, for the isotope's tabulated quadrupole moment Q (Stone, IAEA, INDC(NDS)-0833, 2021). A site's number counts its element's sites in the structure's order.", "In our tests on five metals of lanthanides with 4f in the core, each relaxed in both codes, our DFT code's and VASP's gradients at atoms other than the lanthanide and Pt differed by up to a quarter, and small ones and their asymmetries by more.", "Any hyperfine field from the 4f moments of Tb is left out.", "The remaining notes are on the crystal's structure and ground state.", "Tb is calculated as trivalent, with its 4f electrons held in the core, so their moment and levels are left out. Its PAW file is pslibrary's, regenerated with an added f projector that was set by agreement with VASP."], "caution": "Some of these results are doubtful; see the notes after them.", "values": {"sites": {"Tb1": {"Vzz_1e21_V_per_m2": null}, "Tb2": {"Vzz_1e21_V_per_m2": null}, "Rh1": {"Vzz_1e21_V_per_m2": -5.24, "asymmetry": 0.02}, "Rh2": {"Vzz_1e21_V_per_m2": -2.07, "asymmetry": 0.61}, "Ga1": {"Vzz_1e21_V_per_m2": -2.96, "asymmetry": 0.94, "Vzz_axis": "along a", "isotope": "69Ga", "quadrupole_coupling_size_MHz": 12.2, "highest_NQR_line_MHz": 6.96}, "Ga2": {"Vzz_1e21_V_per_m2": -5.67, "asymmetry": 0.58, "Vzz_axis": "towards a neighbouring Rh", "isotope": "69Ga", "quadrupole_coupling_size_MHz": 23.4, "highest_NQR_line_MHz": 12.3}}}, "structure": {"cell": {"a": 4.172, "b": 9.742, "c": 12.286}, "sites": [["Tb", "2a", 0, 0, 0], ["Tb", "4i", 0, 0, 0.3294], ["Rh", "2d", 0.5, 0, 0.5], ["Rh", "4h", 0, 0.2217, 0.5], ["Ga", "8l", 0, 0.2824, 0.1221], ["Ga", "8l", 0, 0.3691, 0.3301]], "relaxed_in": "r²SCAN", "starting_structure": "a calculated one from the Materials Project"}, "ground_state": {"method": "r²SCAN", "program": "our DFT code", "energy_above_hull_meV_per_atom": 40, "magnetic_order_without_4f_moments": "none"}, "notes_on_the_results": {"notes": ["In 10²¹ V/m², Vzz comes out as −4.72 (asymmetry 0.87) at Tb1 and +7.67 (asymmetry 0.77) at Tb2. That isn't given as a value, since the 4f electrons are frozen as a round shell, which leaves out their own gradient.", "By Löwdin's projections, Ga1's p orbital along the axis of Vzz holds 0.78 electrons, and the two across it 0.74 each on average; Ga2's p orbital along the axis of Vzz holds 0.81 electrons, and the two across it 0.73 each on average. These counts move charge from anions to cations, so they compare only between sites with like neighbours, and to about 0.03 electron. In our tests an imbalance of under 0.2 electron followed the gradient poorly.", "At Rh1 and Rh2, a coarser mesh of k-points may change the gradient by up to a quarter, or by 0.04 × 10²¹ V/m² where it is small.", "Where the asymmetry is near 1, Vzz's sign and axis say little."]}, "run_times": {"this_property": ["Our DFT code, r²SCAN single point with electric field gradients, 2 runs (14 atoms): 16 s (375 k-points) and 36 s (768 k-points) on 16 vCPUs (AMD EPYC).", "Our DFT code, r²SCAN single point (14 atoms, 375 k-points): 20 s on 16 vCPUs (AMD EPYC).", "Together these used 19 vCPU-minutes."]}}